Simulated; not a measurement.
{"formula": "C16H10Br2F4N6O2", "space_group": "P-1", "property": "Bader charges", "method": {"name": "r²SCAN+rVV10, with Bader's analysis of the density", "program": "our DFT code", "known_error": "In our tests on over 100 crystals, our DFT code's and VASP's mean charges of an element differed by 0.01 e in the median, and by about 0.3 e at most, in perchlorates, where our DFT code's match a calculation with all the electrons."}, "notes": ["Sites are numbered by element in the order of the structure's list, and are given only where an element's atoms differ by 0.05 e or more.", "A Bader charge is not an oxidation state: in a salt it's usually smaller, and in an alloy it also counts how the atoms share the space.", "Our own script averages the atoms' charges, and gives any maximum of the density on a bond between two like atoms of a non-metal or metalloid to those atoms.", "The remaining notes are on the crystal's structure and ground state.", "In a crystal of molecules, the gap in r²SCAN+rVV10 was typically 35 to 45% narrower than by G₀W₀ in our tests."], "values": {"mean_charges_e": {"C": 0.64, "H": 0.27, "O": -1.25, "N": -1.3, "Br": 0.06, "F": -0.68}, "charges_of_unlike_sites_e": {"C1": 0.64, "C2": 0.55, "C3": 0.56, "C4": 0.64, "C5": 0.0, "C6": 1.57, "C7": 0.59, "C8": 0.56, "H1": 0.13, "H2": 0.48, "H3": 0.52, "H4": 0.12, "H5": 0.09, "N1": -1.28, "N2": -1.33, "N3": -1.28}, "mean_basin_volumes_Å3": {"C": 8.4, "H": 4.5, "O": 16.8, "N": 15.5, "Br": 33.2, "F": 15.7}}, "structure": {"cell": {"a": 4.987, "b": 5.652, "c": 16.213, "alpha": 98.03, "beta": 91.61, "gamma": 104.33}, "sites": [["C", "2i", -0.0033, 0.0555, 0.4201], ["C", "2i", 0.0529, 0.6241, 0.8689], ["C", "2i", 0.1538, 0.4355, 0.8269], ["C", "2i", 0.1398, 0.8304, 0.5194], ["C", "2i", 0.1382, 0.8845, 0.4385], ["C", "2i", 0.1781, 0.4344, 0.0742], ["C", "2i", 0.36, 0.9068, 0.8091], ["C", "2i", 0.4589, 0.718, 0.7664], ["H", "2i", 0.0687, 0.2457, 0.8361], ["H", "2i", 0.1832, 0.0731, 0.0541], ["H", "2i", 0.4287, 0.2708, 0.0011], ["H", "2i", 0.4473, 0.0976, 0.8016], ["H", "2i", 0.3761, 0.2408, 0.2756], ["O", "2i", 0.2718, 0.6507, 0.0619], ["N", "2i", 0.1548, 0.8601, 0.8596], ["N", "2i", 0.2708, 0.2437, 0.0406], ["N", "2i", 0.3566, 0.4824, 0.7747], ["Br", "2i", 0.328, 0.7377, 0.3562], ["F", "2i", -0.0152, 0.1096, 0.3429], ["F", "2i", 0.2757, 0.67, 0.5407]], "relaxed_in": "r²SCAN+rVV10", "starting_structure": "a measured one from the Crystallography Open Database"}, "ground_state": {"method": "r²SCAN+rVV10", "program": "our DFT code", "energy_above_hull_meV_per_atom": 302, "magnetic_order": "none"}, "notes_on_the_results": {"notes": ["The remaining notes are on the crystal's structure and ground state.", "Its volume ends 8% smaller than in the measured structure from which it began. The calculation leaves out thermal and zero-point expansion."]}, "run_times": {"this_property": ["Our DFT code, r²SCAN+rVV10 single point with Bader charges (40 atoms, 112 k-points): 32 s on 16 vCPUs (AMD EPYC)."]}}